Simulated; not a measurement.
{"conductor": "RuAl (CsCl type)", "boundary": "Σ57 (227)[1-10] symmetric tilt boundary", "disorientation_deg": 44.0, "series": ["The resistance of grain boundaries in RuAl (CsCl type): symmetric tilt about [1-10]", "The resistance of the Σ57 (227)[1-10] symmetric tilt boundary in cubic conductors"], "method": "Landauer transmission at zero bias between two semi-infinite perfect crystals, from plane-wave PAW DFT in our DFT code, in r²SCAN, PBEsol and LAK (the meta-GGA of Lebeda, Aschebrock and Kümmel), all on one structure. The junction's potential comes from a slab of 277 atoms, with about 15 Å or more of each crystal, k-points that span 57 Å or more, Fermi–Dirac occupations at 300 K and no search for lower electronic states. Each crystal's potential comes from a bulk run of its own. The plane waves fade out smoothly around 450 eV in r²SCAN, 360 eV in PBEsol and 570 eV in LAK. The conductance per area, G, is averaged over the electrons' energies at 300 K, with the atoms at rest, and is summed over 211 inequivalent k-points in r²SCAN, on a fixed mesh of 28×28. With G₁ and G₂ the perfect crystals' ballistic conductances, the specific resistance is 1/G − (1/G₁ + 1/G₂)/2, a formula that takes the arriving electrons' directions to be randomised. 1 fΩ m² is 10⁻¹⁵ Ω m². In r²SCAN, PBEsol and LAK we left out the program's second self-consistent run, at 300 K and on refined k-points.", "structure_found_by": "The clean boundary is flat, ordered and at 0 K. 6,099 trials on interatomic potentials, ranked by the learned potential PET-MAD, proposed its forms, at the crystal's own composition. r²SCAN relaxed the best in a periodic bicrystal, whose boundaries are about 13 Å apart, and this is the lowest that ended soundly, or the simplest that ties with it. It was then set between two perfect crystals at r²SCAN's lattice, which were held at the offset of that bicrystal's grains, and r²SCAN relaxed the 25 Å between them again, in a slab with about 7 Å or more of each.", "tests": "On 15 ordered grain boundaries in 11 conductors, 25 Å of each crystal in the slab changed the resistance by at most 0.5%. Relaxing a region about 10 Å thicker around each of those boundaries changed its resistance by at most 2%. As a second code, SIESTA with TBtrans repeated 200 of our smaller ordered boundaries in PBEsol, on the same structures and by the same formula. Of those, 95 had a guest, and 183 were drawn at random. It gave no result on 2 more. Our DFT code's whole resistance differed from SIESTA's by a median 1.3%, and by at most 20%.", "lab_check": "We found no usable measurement of the resistance of a boundary or fault in such a compound. On elemental metals' clean boundaries this method missed its lab check, as in earlier studies, since real polycrystals resisted up to several times as much.", "results": {"r²SCAN": {"specific_resistance_fOhm_m2": 0.908, "conductance_per_fOhm_m2": 0.6013, "perfect_crystal's_ballistic_conductance_per_fOhm_m2": 1.32, "percent_of_channels_reflected": 54.6, "change_in_the_resistance_on_every_other_k_point_percent": 0.0}, "PBEsol": {"specific_resistance_fOhm_m2": 0.863, "conductance_per_fOhm_m2": 0.6188, "perfect_crystal's_ballistic_conductance_per_fOhm_m2": 1.33, "percent_of_channels_reflected": 53.4, "change_in_the_resistance_on_every_other_k_point_percent": -0.3}, "LAK": {"specific_resistance_fOhm_m2": 0.963, "conductance_per_fOhm_m2": 0.5809, "perfect_crystal's_ballistic_conductance_per_fOhm_m2": 1.32, "percent_of_channels_reflected": 56.0, "change_in_the_resistance_on_every_other_k_point_percent": 0.1}}, "range_across_methods_as_percent_of_their_mean": 11.0, "resistivity_that_one_such_boundary_across_a_line_every_10_nm_would_add_uOhm_cm": {"r²SCAN": 9.08, "PBEsol": 8.63, "LAK": 9.63}, "copper_calculated_likewise": {"boundary": "Σ5 (210)[001] symmetric tilt boundary", "specific_resistance_fOhm_m2": {"r²SCAN": 0.142, "PBEsol": 0.14, "LAK": 0.146}, "this_boundary's_over_that": {"r²SCAN": 6.4, "PBEsol": 6.2, "LAK": 6.6}}, "the_boundary": {"about": "In r²SCAN, for the clean boundary in the periodic bicrystal. A bond joins unlike atoms within 3.23 Å. An atom is disturbed if its neighbours lie, as a root mean square, over a tenth of the shortest bond from their places in either grain.", "lattice_constants_A": [2.983, 2.983, 2.983], "energy_J_m2": 1.842, "excess_volume_A3_per_A2": 0.29, "repeat's_area_A2": 67.2, "the_boundary's_plane_is": "no mirror or glide plane", "disturbed_atoms_per_nm2": 40.2, "net_bonds_missing_per_nm2": 10.4, "shortest_distances_A": {"bicrystal": {"Al–Al": 2.63, "Al–Ru": 2.36, "Ru–Ru": 2.52}, "bulk": {"Al–Al": 2.98, "Al–Ru": 2.58, "Ru–Ru": 2.98}}}, "its_electrons": {"method": "r²SCAN", "percent_reflected_at_0.15_eV_below_the_Fermi_level_at_it_and_0.15_eV_above": [52, 55, 57], "least_and_most_Bader_charge_e": {"between_the_crystals": {"Ru": [-2.41, -1.22], "Al": [1.82, 2.13]}, "in_the_lower_crystal": {"Ru": -2.12, "Al": 2.12}}}, "structure": {"repeat_in_the_plane_A": [[4.2186, 0.0, 0.0], [-2.1093, 15.925, 0.0]], "lower_crystal": {"fills_the_heights_below_A": 0.449, "vectors_A": [[4.2186, 0.0, 0.0], [2.1093, 15.925, 0.0], [-2.1093, -6.9847, 0.3951]], "atoms_A": [["Ru", 1.055, 10.222, 6.475], ["Al", 1.055, 11.618, 8.648]]}, "atoms_between_A": [["Ru", 1.055, 3.519, 0.537], ["Al", -1.055, 7.991, 0.742], ["Ru", 1.055, 12.459, 0.94], ["Al", 1.055, 0.997, 1.132], ["Ru", 3.164, 5.479, 1.331], ["Al", 1.055, 9.949, 1.538], ["Ru", -1.055, 14.411, 1.732], ["Al", 3.164, 2.958, 1.92], ["Ru", 1.055, 7.438, 2.13], ["Al", -1.055, 11.905, 2.334], ["Ru", 3.164, 0.439, 2.521], ["Al", 1.055, 4.917, 2.711], ["Ru", -1.055, 9.395, 2.922], ["Al", 1.055, 13.849, 3.12], ["Ru", 1.055, 2.391, 3.299], ["Al", 3.164, 6.878, 3.505], ["Ru", 1.055, 11.341, 3.723], ["Al", -1.055, 15.796, 3.901], ["Ru", 3.164, 4.356, 4.081], ["Al", 1.055, 8.839, 4.31], ["Ru", -1.055, 13.292, 4.521], ["Al", 3.164, 1.827, 4.681], ["Ru", 1.055, 6.325, 4.884], ["Al", -1.055, 10.794, 5.121], ["Ru", 1.055, 15.236, 5.295], ["Al", 1.055, 3.789, 5.454], ["Ru", -1.055, 8.282, 5.687], ["Al", 1.055, 12.732, 5.913], ["Ru", 1.055, 1.255, 6.068], ["Al", 3.164, 5.76, 6.246], ["Ru", 1.055, 10.229, 6.506], ["Al", -1.055, 14.682, 6.696], ["Ru", 3.164, 3.224, 6.819], ["Al", 1.055, 7.747, 7.079], ["Ru", -1.055, 12.184, 7.318], ["Al", 3.164, 0.702, 7.461], ["Ru", 1.055, 5.207, 7.598], ["Al", -1.055, 9.665, 7.888], ["Ru", 1.055, 14.129, 8.099], ["Al", 1.055, 2.649, 8.177], ["Ru", 3.164, 7.177, 8.42], ["Al", 1.055, 11.617, 8.686], ["Ru", 1.055, 0.14, 8.876], ["Al", 3.164, 4.621, 8.939], ["Ru", 1.055, 9.156, 9.372], ["Al", -1.055, 13.604, 9.517], ["Ru", 3.164, 2.114, 9.602], ["Al", 1.055, 6.658, 9.727], ["Ru", -1.055, 11.045, 10.061], ["Ru", 1.055, 4.058, 10.272], ["Al", 1.055, 15.474, 10.312], ["Al", -1.055, 8.624, 10.762], ["Ru", 1.055, 13.001, 10.844], ["Al", 1.055, 1.581, 10.946], ["Ru", 3.164, 6.127, 11.013], ["Al", 1.055, 10.49, 11.669], ["Al", 3.164, 3.541, 11.739], ["Ru", -1.055, 14.926, 12.006], ["Al", -1.055, 12.397, 12.083], ["Al", 1.055, 5.479, 12.151], ["Ru", 1.055, 7.981, 12.273], ["Ru", 3.164, 1.107, 12.296], ["Ru", 1.055, 12.533, 13.4], ["Ru", 3.164, 5.457, 13.434], ["Al", 1.055, 0.946, 13.585], ["Ru", 1.055, 3.437, 13.607], ["Al", -1.055, 7.958, 13.727], ["Ru", -1.055, 10.463, 13.753], ["Al", 1.055, 14.979, 13.934], ["Al", 1.055, 6.025, 14.708], ["Al", -1.055, 12.969, 14.801], ["Ru", 3.164, 1.521, 14.814], ["Ru", 1.055, 8.534, 14.992], ["Al", 3.164, 3.952, 15.384], ["Al", 1.055, 10.998, 15.473], ["Ru", -1.055, 15.444, 15.517], ["Ru", 3.164, 6.59, 15.942], ["Al", 1.055, 2.1, 16.118], ["Ru", 1.055, 13.536, 16.151], ["Al", -1.055, 9.12, 16.346], ["Ru", 1.055, 4.583, 16.713], ["Al", 3.164, 0.085, 16.89], ["Ru", -1.055, 11.57, 16.931], ["Al", 1.055, 7.147, 17.263], ["Ru", 3.164, 2.611, 17.516], ["Al", -1.055, 14.053, 17.631], ["Ru", 1.055, 9.65, 17.752], ["Al", 3.164, 5.147, 18.076], ["Ru", 1.055, 0.656, 18.251], ["Al", 1.055, 12.13, 18.353], ["Ru", 3.164, 7.694, 18.614], ["Al", 1.055, 3.184, 18.87], ["Ru", 1.055, 14.617, 19.017], ["Al", -1.055, 10.191, 19.158], ["Ru", 1.055, 5.717, 19.428], ["Al", 3.164, 1.206, 19.648], ["Ru", -1.055, 12.672, 19.767], ["Al", 1.055, 8.239, 19.98], ["Ru", 3.164, 3.746, 20.236], ["Al", -1.055, 15.187, 20.403], ["Ru", 1.055, 10.734, 20.563], ["Al", 3.164, 6.278, 20.793], ["Ru", 1.055, 1.781, 21.012], ["Al", 1.055, 13.233, 21.175], ["Ru", -1.055, 8.792, 21.369], ["Al", 1.055, 4.312, 21.597], ["Ru", 1.055, 15.744, 21.797], ["Al", -1.055, 11.292, 21.96], ["Ru", 1.055, 6.833, 22.173], ["Al", 3.164, 2.343, 22.39], ["Ru", -1.055, 13.795, 22.568], ["Al", 1.055, 9.345, 22.759], ["Ru", 3.164, 4.874, 22.977], ["Al", 1.055, 0.388, 23.174], ["Ru", 1.055, 11.85, 23.352], ["Al", 3.164, 7.393, 23.556], ["Ru", 1.055, 2.913, 23.76], ["Al", 1.055, 14.359, 23.961], ["Ru", -1.055, 9.901, 24.148], ["Al", 1.055, 5.43, 24.352], ["Ru", 3.164, 0.952, 24.555], ["Al", -1.055, 12.407, 24.746], ["Ru", 1.055, 7.945, 24.945], ["Al", 3.164, 3.467, 25.146], ["Ru", -1.055, 14.923, 25.346]], "upper_crystal": {"fills_the_heights_above_A": 25.435, "vectors_A": [[-4.2186, 0.0, 0.0], [-2.1093, -15.925, 0.0], [2.1093, 6.9847, 0.3951]], "atoms_A": [["Ru", 1.055, 5.704, 19.409], ["Al", 1.055, 4.307, 21.582]]}}, "run_times": ["r²SCAN relaxation between two leads, in our DFT code (195 atoms): 23 s on one H100.", "r²SCAN transmission in our DFT code (277 atoms): 220 s on one H100.", "PBEsol transmission in our DFT code (277 atoms): 185 s on one H100.", "LAK transmission in our DFT code (277 atoms): 300 s on one H100."]}